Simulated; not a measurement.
{"formula": "PtScF6", "space_group": "P-1", "property": "electronic permittivity and Born charges", "method": {"name": "HSE06 perturbation theory, with the ions held, on the structure from r²SCAN, in its magnetic order", "program": "dft", "known_error": "In our tests of HSE06 on 15 magnetic insulators, beside four in which it gave no value or didn't finish, the electronic permittivity was typically 6% from the measured one, and no crystal's mean error was much over 10%, except in two compounds of Eu, whose values were 20 and 51% too high, but no tested crystal had a moment on a 4d or 5d metal."}, "notes": ["The indices and the reflectance, at normal incidence, hold well below the gap and above the vibrations, and the polarisability is by Clausius and Mossotti's relation. A single permittivity is a mean over directions, and the single index and the reflectance follow from the mean electronic permittivity. The principal indices are listed lowest first, and the birefringence is their spread.", "Tensors have x along a and y in the plane of a and b, and a Born tensor is that of the atom at its site's listed position, with a row for each direction of the field. An element's sites are numbered in the structure's order.", "The structure's stability wasn't tested in HSE06.", "The values leave out spin–orbit coupling.", "The remaining notes are on the crystal's structure and ground state.", "The magnetic orders were compared without spin–orbit coupling, which is strong on Pt, and can change which is lowest.", "r²SCAN can choose the wrong magnetic order, or give one to a crystal that really has none."], "caution": "The crystal's structure or ground state is in some doubt; see the notes after the results.", "values": {"electronic_permittivity": 2.64, "refractive_index": 1.62, "principal_refractive_indices": [1.591, 1.6, 1.68], "birefringence": 0.089, "reflectance_below_the_gap": 0.057, "electronic_polarisability_Å3_per_formula_unit": 9.34, "electronic_permittivity_tensor": [[2.53, 0, 0], [0, 2.65, -0.13], [0, -0.13, 2.73]], "born_charges_e": [{"site": "Pt", "mean": 3.06, "tensor": [[3.01, 0.32, -0.04], [-0.18, 2.91, 0.02], [-0.01, 0.02, 3.27]]}, {"site": "Sc", "mean": 4.15, "tensor": [[3.89, -0.61, -0.03], [0.82, 4.09, -0.24], [-0.11, -0.22, 4.47]]}, {"site": "F1", "mean": -1.13, "tensor": [[-1.28, -0.4, -0.79], [-0.54, -0.87, -0.54], [-0.82, -0.46, -1.24]]}, {"site": "F2", "mean": -1.13, "tensor": [[-1.41, 0.46, 0.87], [0.32, -0.73, -0.33], [0.82, -0.41, -1.24]]}, {"site": "F3", "mean": -1.35, "tensor": [[-0.76, 0.09, -0.04], [-0.09, -1.89, 0.98], [0.06, 0.96, -1.39]]}]}, "structure": {"cell": {"a": 5.12, "b": 5.118, "c": 5.557, "alpha": 63.66, "beta": 89.53, "gamma": 61.51}, "sites": [["Pt", "1a", 0, 0, 0], ["Sc", "1f", 0.5, 0, 0.5], ["F", "2i", 0.1168, 0.1323, 0.2464], ["F", "2i", 0.2369, 0.149, 0.7485], ["F", "2i", 0.4112, 0.4688, 0.2664]], "relaxed_in": "r²SCAN", "starting_structure": "a calculated one from the Alexandria database"}, "ground_state": {"method": "r²SCAN", "program": "dft", "energy_above_hull_meV_per_atom": 81, "magnetic_order": "antiferromagnetic"}, "notes_on_the_results": {"notes": ["The remaining notes are on the crystal's structure and ground state.", "Without a U, the gap in r²SCAN of a compound with moments on an open d shell can be several times too narrow."]}, "run_times": {"this_property": ["HSE06 single point (16 atoms, 24 k-points, spin-polarised): 42 s on 16 vCPUs (Intel Xeon).", "HSE06 DFPT permittivity and Born charges with their ground state (16 atoms, 24 k-points, further k-points of its own for the field's response, spin-polarised): 7.1 min on 32 vCPUs (Intel Xeon).", "Together these used 4.0 vCPU-hours."]}}